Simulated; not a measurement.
{"formula": "LiCa3OsO6", "space_group": "R-3c", "property": "band gap and magnetic moments under pressure", "method": {"name": "r²SCAN, from cells of slightly less and more volume with the shape and atoms relaxed, at 0 K", "program": "dft", "known_error": "In our tests of r²SCAN on nine mostly stiff crystals without moments, the gap's dE/d ln V was on average 1.0 eV from the measured one and its dE/dP 7 meV per GPa, though a soft crystal's error per GPa can be many times that, and those tests say nothing of a magnet's slopes."}, "notes": ["The slopes leave out spin–orbit coupling, which can change them.", "The remaining notes are on the crystal's structure and ground state.", "With spin–orbit coupling a gap in r²SCAN is usually too narrow, so it needn't be nearer the real one than the gap without.", "The magnetic orders were compared without spin–orbit coupling, which is strong on Os, and can change which is lowest.", "r²SCAN can choose the wrong magnetic order, or give one to a crystal that really has none."], "caution": "The crystal's structure or ground state is in some doubt; see the notes after the results.", "structure": {"cell": {"a": 9.254, "c": 10.748}, "sites": [["Li", "6a", 0, 0, 0.25], ["Ca", "18e", 0.3542, 0, 0.25], ["Os", "6b", 0, 0, 0], ["O", "36f", 0.0288, 0.1847, 0.3937]], "relaxed_in": "r²SCAN", "starting_structure": "a measured one from the Crystallography Open Database"}, "values": {"gap_slope_with_pressure_meV_per_GPa": -13.6, "gap_slope_with_log_volume_eV": 1.52, "least_direct_gap_slope_with_log_volume_eV": 1.52, "log_moment_slope_with_log_volume": 0.16, "hydrostatic_bulk_modulus_GPa": 112}, "ground_state": {"method": "r²SCAN", "program": "dft", "energy_above_hull_meV_per_atom": 0, "band_gap_eV": 1.47, "band_gap_with_spin_orbit_eV": 1.19, "magnetic_order": "antiferromagnetic"}, "notes_on_the_results": {"notes": ["With 2% less and more volume (steps of 0.02 in ln V), and the shape and atoms relaxed, in the same magnetic order, the pressure changes by +2.35 and −2.12 GPa, which is a bulk modulus of 112 GPa. Each 1% of volume changes a by 0.33% and c by 0.33%.", "The r²SCAN gap changes by −31 meV when squeezed and by +30 meV when stretched, so dE/d ln V is 1.52 eV and dE/dP is −13.6 meV per GPa.", "The gap stays direct, so the least direct gap has nearly the same slope.", "The integral of the spin density's size, which is 0.27 μB per atom, changes by −0.33% when squeezed and by +0.31% when stretched, so d ln m/d ln V is 0.16.", "The remaining notes are on the crystal's structure and ground state.", "Without a U, the gap in r²SCAN of a compound with moments on an open d shell can be several times too narrow."]}, "run_times": {"this_property": ["r²SCAN relaxation in a fixed cell, 5 runs (22 atoms, 175 k-points, spin-polarised): from 15 s (1 step) to 27 s (3 steps) on 16 vCPUs (AMD EPYC), summing to 1.9 min.", "r²SCAN single point with band energies, 3 runs (22 atoms, 175 k-points, spin-polarised): from 18 s (bands at 29 k-points) to 24 s (bands at 35 k-points) on 16 vCPUs (AMD EPYC), summing to 63 s.", "Together these used 47 vCPU-minutes."]}}